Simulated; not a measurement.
{"formula": "FeNi6Ge", "space_group": "P4/mmm", "property": "relaxed structure and formation energy", "method": {"name": "r²SCAN", "program": "dft", "known_error": "On magnetic metals in our tests, it missed measured formation enthalpies by 0.08 eV per atom and volumes by 2% on average. Its competing phases and elements may have used any of our builds. Put on one zero, their energies agreed within 0.13 meV per atom in nine of ten, but about one magnetic run in fifty ended in another state."}, "notes": ["A learned potential took the relaxation's first steps, and DFT finished it. No distortion of lower symmetry was looked for, except any that an order of spins or orbitals brings, so the crystal may be unstable against one.", "The hull is built from a list of measured and predicted phases of these elements, in the same method. Most of those were relaxed by a learned potential and then loosely by DFT, which in a few left the potential's cell as it was.", "In our tests the cohesive energies of 22 transition metals missed by 0.4 eV per atom on average, and a compound carries its elements' errors in proportion.", "The states at the Fermi level are averaged over about 0.1 eV.", "A label such as Ni1 counts that element's sites, in the structure's order.", "The formation energy is relative to ferromagnetic bcc Fe, ferromagnetic fcc Ni and diamond Ge.", "Our list of phases has no other structure of this formula, so none was compared.", "r²SCAN puts the magnetic metals Cr, Fe and Co too low in energy beside many of their compounds, so one that has been made can seem unstable, most of all where that element is among its competing phases. In our tests, the formation energies of CoSb, Co₂P, Zr₂Co, HfCo₂, FeGe, FeSi and Cr₃Si lay about 0.1 to 0.2 eV per atom above measured ones, but those of Pt's alloys with Cr or Fe (CrPt₃, FePt, FePt₃ and Fe₃Pt) lay about as far below.", "r²SCAN can give a metal moments that are too large, or that the real one lacks, and can choose the wrong order."], "caution": "Some of these results are doubtful; see the notes after them.", "structure": {"cell": {"a": 3.53, "c": 7.044}, "sites": [["Fe", "1a", 0, 0, 0], ["Ni", "1c", 0.5, 0.5, 0], ["Ni", "1d", 0.5, 0.5, 0.5], ["Ni", "4i", 0, 0.5, 0.2464], ["Ge", "1b", 0, 0, 0.5]], "relaxed_in": "r²SCAN", "before_relaxation": {"source": "a calculated one from the Alexandria database", "space_group": "P4/mmm", "cell": {"a": 3.564, "c": 7.11}, "sites": [["Fe", "1a", 0, 0, 0], ["Ni", "1c", 0.5, 0.5, 0], ["Ni", "1d", 0.5, 0.5, 0.5], ["Ni", "4i", 0, 0.5, 0.2465], ["Ge", "1b", 0, 0, 0.5]]}}, "values": {"formation_energy_eV_per_atom": -0.171, "energy_above_hull_meV_per_atom": 16, "cohesive_energy_eV_per_atom": 4.73, "band_gap_eV": 0.0, "states_at_fermi_level_per_eV_per_atom": 0.59, "unenhanced_sommerfeld_coefficient_mJ_per_K2_per_mol_of_atoms": 1.4, "density_g_per_cm3": 9.09, "volume_Å3_per_atom": 10.97, "magnetic_order": "ferromagnetic", "kind_of_order_is_decided_in_this_method": false, "net_moment_μB_per_formula_unit": 6.29, "dimensions_of_bonding": 3, "is_polar": false, "nearest_neighbours_Å": {"Fe–Ni": 2.48, "Ni–Ni": 2.48, "Ni–Ge": 2.5}, "neighbours": {"Fe": "12 Ni (8 at 2.48 and 4 at 2.50 Å) [cuboctahedron]", "Ni1": "8 Ni at 2.48 Å and 4 Fe at 2.50 Å [cuboctahedron]", "Ni2": "4 Ge at 2.50 Å and 8 Ni at 2.51 Å [cuboctahedron]", "Ni3": "2 Fe at 2.48 Å, 8 Ni (2 at 2.48, 4 at 2.50 and 2 at 2.51 Å) and 2 Ge at 2.51 Å [cuboctahedron]", "Ge": "12 Ni (4 at 2.50 and 8 at 2.51 Å) [cuboctahedron]"}, "shortest_distances_of_other_pairs_Å": {"Fe–Ge": 3.52, "Fe–Fe": 3.53, "Ge–Ge": 3.53}, "lowest_mixture_of_other_formulas": [{"formula": "FeNi3", "space_group": "Pm-3m", "share_of_atoms": 0.5, "formation_energy_eV_per_atom": -0.13, "structure_is_from": "the Materials Project"}, {"formula": "Ni3Ge", "space_group": "Pm-3m", "share_of_atoms": 0.5, "formation_energy_eV_per_atom": -0.244, "structure_is_from": "the Materials Project"}], "energy_above_that_mixture_meV_per_atom": 16}, "notes_on_the_results": {"notes": ["The relaxed crystal is itself among the listed phases, one from Alexandria.", "The magnetic order is undecided, since the lowest states are too close to rank with confidence."]}, "run_times": {"relaxation_and_ground_state": ["The learned potential PET-OMat, first guess at the structure, which DFT may not use (8 atoms): 9 s on 4 vCPUs (AMD EPYC).", "r²SCAN single point, 12 runs: from 12 s (8 atoms, 384 k-points, light settings) to 58 s (16 atoms, 192 k-points, spin-polarised, light settings) on 4 vCPUs (Intel Xeon), summing to 6.4 min.", "r²SCAN single point, 5 runs (spin-polarised): from 25 s (16 atoms, 192 k-points, light settings) to 90 s (32 atoms, 256 k-points) on 16 vCPUs (Intel Xeon), summing to 4.2 min.", "r²SCAN relaxation, 3 runs (spin-polarised): from 20 s (8 atoms, 432 k-points, 5 steps) to 91 s (32 atoms, 128 k-points, 4 steps) on 16 vCPUs (Intel Xeon), summing to 2.2 min.", "r²SCAN single point with band energies (8 atoms, 1,024 k-points, bands at 242 k-points, spin-polarised): 27 s on 16 vCPUs (Intel Xeon).", "Together these used 2.3 vCPU-hours."]}}